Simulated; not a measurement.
{"formula": "KLi2(OH)3", "space_group": "P2_1/m", "property": "surface energy and band edges", "of": {"face": "(1 0 0)", "termination": "H, with O at 0.66 Å beneath it as cut"}, "method": {"name": "r²SCAN+rVV10 on a slab, with HSE06 for the band edges that are marked so", "program": "dft", "known_error": "In our tests on ten faces, ionisation energies were on average 0.4 eV off in HSE06 and 0.8 in r²SCAN, and up to 1.1 and 1.7 too low (MgO), and seven faces' affinities 0.3 and 0.4 eV off on average, and up to 0.9 and 1.2; the surface energy is untested."}, "notes": ["The cut isn't flat, but goes round some atoms.", "The slab is bare and stoichiometric. A learned potential (PET-OMat) chose its cut and starting positions, from which r²SCAN+rVV10 relaxed it, with its middle held. A reconstruction may have been missed.", "The remaining notes are on the crystal's structure and ground state.", "The gap in r²SCAN+rVV10 is typically 20 to 30% too narrow, by our tests."], "caution": "The crystal's structure or ground state is in some doubt; see the notes after the results.", "structure": {"cell": {"a": 5.663, "b": 5.034, "c": 5.946, "beta": 102.48}, "sites": [["K", "2e", 0.1579, 0.25, 0.2734], ["Li", "4f", 0.3487, 0.0043, 0.8156], ["O", "2e", 0.0881, 0.25, 0.7967], ["O", "2e", 0.6182, 0.25, 0.9207], ["O", "2e", 0.6763, 0.25, 0.4203], ["H", "2e", 0.6135, 0.25, 0.5586], ["H", "2e", 0.7806, 0.25, 0.8906], ["H", "2e", 0.9687, 0.25, 0.6518]], "relaxed_in": "r²SCAN+rVV10", "starting_structure": "a calculated one from the Materials Project", "slab": {"atoms": 54, "thickness_A": 16.6, "surface_cell": {"a": 5.03, "b": 5.95, "gamma": 90.0}}}, "values": {"surface_energy_J_per_m2": 0.45, "ionisation_energy_eV": 4.93, "electron_affinity_eV": -0.55, "ionisation_energy_hse06_eV": 5.71, "electron_affinity_hse06_eV": -0.91, "tensile_surface_stress_averaged_over_directions_N_per_m": 0.3, "outer_atoms_move_out_from_slab_middle_A": {"H": 0.21}}, "ground_state": {"method": "r²SCAN+rVV10", "program": "dft", "energy_above_hull_meV_per_atom": 0, "magnetic_order": "none"}, "notes_on_the_results": {"notes": ["The slab's lowest empty level lies 1.2 eV below the crystal's conduction band. It isn't counted as a state of the face, since it is bound by under 0.7 eV, if at all, and so probably spreads into the vacuum.", "The cut breaks 20.0 K–O (2.86 to 3.04 Å) bonds per nm², besides 6.7 K–O (3.31 Å) contacts and 13.4 H···O (1.91 to 1.94 Å) hydrogen bonds, for the two new faces together.", "The remaining notes are on the crystal's structure and ground state.", "Learned potentials relaxed some other structures of this formula and put them higher, and DFT didn't calculate them, so one may still be lower."]}, "run_times": {"this_property": ["The learned potential PET-OMat, first guess at the structure, which DFT may not use (18 atoms): 13 s on 4 vCPUs (AMD EPYC).", "The learned potential PET-OMat, screening and relaxations of candidate slabs, 3 runs (at most 128 atoms): from 3.7 min (1 face) to 23 min (16 faces) on 16 vCPUs (AMD EPYC), summing to 31 min.", "r²SCAN+rVV10 relaxation in a fixed cell, 6 runs (12 k-points, cell with vacuum): from 7 s (36 atoms, 5 steps) to 25 s (90 atoms, 4 steps) on 16 vCPUs (AMD EPYC), summing to 92 s.", "r²SCAN+rVV10 single point, 7 runs (cell with vacuum): from 9 s (36 atoms, 16 k-points) to 19 s (90 atoms, 12 k-points) on 16 vCPUs (AMD EPYC), summing to 90 s.", "r²SCAN+rVV10 single point, 5 runs: from 9 s (18 atoms, 80 k-points) to 18 s (36 atoms, 9 k-points, cell with vacuum) on 4 vCPUs (AMD EPYC), summing to 60 s.", "r²SCAN+rVV10 single point with band energies, 3 runs (cell with vacuum): from 23 s (54 atoms, 16 k-points, bands at 28 k-points) to 29 s (90 atoms, 12 k-points, bands at 22 k-points) on 16 vCPUs (AMD EPYC), summing to 75 s.", "r²SCAN+rVV10 single point with band energies, 2 runs (18 atoms, bands at 1 k-point): 7 s (36 k-points) and 7 s (40 k-points) on 4 vCPUs (AMD EPYC).", "HSE06 single point with band energies (18 atoms, 36 k-points, bands at 1 k-point): 9 s on 16 vCPUs (AMD EPYC).", "HSE06 single point, 3 runs (cell with vacuum): from 19 s (36 atoms, 9 k-points) to 38 s (54 atoms, 6 k-points) on 16 vCPUs (AMD EPYC), summing to 79 s.", "Together these used 9.9 vCPU-hours.", "These runs were for 3 cuts of its faces together."]}}